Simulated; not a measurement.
{"formula": "NdTe2", "space_group": "P4/nmm", "property": "electric field gradients and quadrupole couplings", "method": {"name": "r²SCAN+rVV10", "program": "our DFT code", "known_error": "In our tests on 74 crystals, 83 quadrupole couplings of various elements lay typically 10% from the measured ones, and within 25% four times in five, though small ones can be far off."}, "notes": ["The gradients are for atoms at rest. Vzz is the tensor's principal value of largest size. A site's number counts its element's sites in the structure's order.", "Spin–orbit coupling is left out, which can move the gradients at and beside Te. In our tests it moved some heavy elements' by next to nothing, and Bi's in Bi₂Se₃ by over half.", "In our tests on five metals of lanthanides with 4f in the core, each relaxed in both codes, our DFT code's and VASP's gradients at atoms other than the lanthanide and Pt differed by up to a quarter, and small ones and their asymmetries by more.", "The remaining notes are on the crystal's structure and ground state.", "Nd is calculated as trivalent, with its 4f electrons held in the core, so their moment and levels are left out. Its PAW file is pslibrary's, regenerated with an added f projector that was set by agreement with VASP.", "The ground state's values with spin–orbit coupling are our DFT code's without it, plus the changes that VASP finds in r²SCAN, since our DFT code can't add it with our PAW files that hold 4f electrons in the core."], "values": {"sites": {"Nd": {"Vzz_1e21_V_per_m2": null}, "Te1": {"Vzz_1e21_V_per_m2": -29.7, "asymmetry": 0.0, "Vzz_axis": "along c"}, "Te2": {"Vzz_1e21_V_per_m2": -9.68, "asymmetry": 0.0, "Vzz_axis": "along c (towards a neighbouring Nd)"}}}, "structure": {"origin_choice": 2, "cell": {"a": 4.498, "c": 9.087}, "sites": [["Nd", "2c", 0.25, 0.25, 0.2711], ["Te", "2a", 0.75, 0.25, 0], ["Te", "2c", 0.25, 0.25, 0.6305]], "relaxed_in": "r²SCAN+rVV10", "starting_structure": "a calculated one from the Materials Project"}, "ground_state": {"method": "r²SCAN+rVV10", "program": "our DFT code", "energy_above_hull_meV_per_atom": 12, "magnetic_order_without_4f_moments": "none"}, "notes_on_the_results": {"notes": ["In 10²¹ V/m², Vzz comes out as −3.33 (asymmetry 0.00) at Nd. That isn't given as a value, since the 4f electrons are frozen as a round shell, which leaves out their own gradient.", "By Löwdin's projections, Te1's p orbital along the axis of Vzz holds 1.56 electrons, and the two across it 1.33 each on average; Te2's p orbital along the axis of Vzz holds 1.59 electrons, and the two across it 1.52 each on average. These counts move charge from anions to cations, so they compare only between sites with like neighbours, and to about 0.03 electron. In our tests such counts followed large changes of a gradient, but not always those of about 10%."]}, "run_times": {"this_property": ["Our DFT code, r²SCAN+rVV10 single point with electric field gradients (6 atoms, 2,250 k-points): 11 s on 16 vCPUs (AMD EPYC).", "Our DFT code, r²SCAN+rVV10 single point with electric field gradients (6 atoms, 980 k-points): 20 s on 4 vCPUs (AMD EPYC).", "Our DFT code, r²SCAN+rVV10 single point (6 atoms, 486 k-points): 18 s on 4 vCPUs (AMD EPYC).", "Together these used 5.5 vCPU-minutes."]}}